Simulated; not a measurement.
{"formula": "Ba2AgAl3Ge4", "space_group": "P-4m2", "property": "Bader charges", "method": {"name": "r²SCAN, with Bader's analysis of the density", "program": "our DFT code", "known_error": "In our tests on over 100 crystals, our DFT code's and VASP's mean charges of an element differed by 0.01 e in the median, and by about 0.3 e at most, in perchlorates, where our DFT code's match a calculation with all the electrons."}, "notes": ["Sites are numbered by element in the order of the structure's list, and are given only where an element's atoms differ by 0.05 e or more.", "A Bader charge is not an oxidation state: in a salt it's usually smaller, and in an alloy it also counts how the atoms share the space.", "Our own script averages the atoms' charges, and gives any maximum of the density on a bond between two like atoms of a non-metal or metalloid to those atoms.", "Electrons between the atoms, as in an electride, count as an atom's unless the density has a maximum there."], "values": {"mean_charges_e": {"Ba": 1.24, "Ag": -0.29, "Al": 1.32, "Ge": -1.54}, "charges_of_unlike_sites_e": {"Al1": 1.13, "Al2": 1.42}, "mean_basin_volumes_Å3": {"Ba": 25.8, "Ag": 21.8, "Al": 12.0, "Ge": 29.7}}, "structure": {"cell": {"a": 4.682, "c": 10.407}, "sites": [["Ba", "2g", 0, 0.5, 0.2519], ["Ag", "1a", 0, 0, 0], ["Al", "1b", 0.5, 0.5, 0], ["Al", "2g", 0, 0.5, 0.6186], ["Ge", "1c", 0.5, 0.5, 0.5], ["Ge", "1d", 0, 0, 0.5], ["Ge", "2g", 0, 0.5, 0.8656]], "relaxed_in": "r²SCAN", "starting_structure": "a calculated one from the Alexandria database"}, "ground_state": {"method": "r²SCAN", "program": "our DFT code", "energy_above_hull_meV_per_atom": 67, "magnetic_order": "none"}, "run_times": {"this_property": ["Our DFT code, r²SCAN single point with Bader charges (10 atoms, 384 k-points): 37 s on 4 vCPUs (AMD EPYC)."]}}